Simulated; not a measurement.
{"formula": "Ba6PtSb2", "space_group": "P-62m", "property": "magnetic ground state among collinear orders", "method": {"name": "r²SCAN+rVV10", "program": "dft", "known_error": "On metals with no moment on V to Ni or in an f shell in our tests, it told rightly whether a magnet has a net moment or is an antiferromagnet in 4 of 7, gave moments to 7 of 18 that have no magnetic order, and made weak magnets' moments several times too large. Its competing phases and elements may have used any of our builds. Put on one zero, their energies agreed within 0.13 meV per atom in nine of ten, but about one magnetic run in fifty ended in another state."}, "notes": ["The moments are spins alone, and a site's is that within a sphere whose radius is about 0.4 of its atom's shortest bond.", "A label such as Ba1 counts that element's sites, in the structure's order.", "The values with spin–orbit coupling rest on a further run, with no atom moved and the spins started along c. All the others leave it out.", "The polarisation is averaged over about 0.1 eV."], "caution": "Some of these results are doubtful; see the notes after them.", "values": {"magnetic_order": "ferromagnetic", "kind_of_order_is_decided_in_this_method": false, "net_moment_μB_per_formula_unit": 0.96, "magnetisation_T": 0.032, "site_moments_μB": {"Ba1": 0.04, "Ba2": 0.06}, "spin_polarisation_at_fermi_level_percent": 2, "with_spin_orbit": {"net_spin_moment_μB_per_formula_unit": 0.88}, "without_it_on_the_same_k_points": {"net_spin_moment_μB_per_formula_unit": 1.07}, "list_of_orders": [{"order": "parallel spins", "energy_meV_per_magnetic_atom": 0}, {"order": "no moments", "energy_meV_per_magnetic_atom": 1.9}]}, "structure": {"cell": {"a": 9.053, "c": 4.94}, "sites": [["Ba", "3f", 0.4171, 0, 0], ["Ba", "3g", 0.7584, 0, 0.5], ["Pt", "1a", 0, 0, 0], ["Sb", "2d", "1/3", "2/3", 0.5]], "relaxed_in": "r²SCAN+rVV10", "starting_structure": "a calculated one from the Alexandria database"}, "ground_state": {"method": "r²SCAN+rVV10", "program": "dft", "energy_above_hull_meV_per_atom": 94}, "notes_on_the_results": {"notes": ["By their coarse meshes of k-points, the list's energies can be several meV off.", "The magnetic order is undecided, since the lowest states are too close to rank with confidence. One of them has no moments, and the values are for another. DFT often gives a metal weak moments that the real one lacks, so this one's may not be real.", "No state is clearly lower than this one, of those found from seven collinear starts. The list's distances and energies, per Ba, are from rougher runs with fewer k-points, on the structure relaxed from parallel spins. With the two compared states relaxed and with the full k-points, the best other state lies 1.7 meV per Ba higher. One rougher run, whose opposed spins are slight within the atomic spheres, ended 0.1 meV per Ba above parallel spins, and isn't counted among the other states."]}}